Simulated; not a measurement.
{"what": "Modifying a surface, as before an etch: added HBr, on bare amorphous HfO₂", "coverage": "1 HBr molecule in the cell, which is 0.8 per nm²", "series": "The coverage changes, through 1, 3, 6, 9 and 12 in the cell.", "method": "Plane-wave PAW DFT in our DFT code, with a smooth cutoff centred on 570 eV, a Γ-centred 2×2 mesh, a dipole correction, and Gaussian smearing of 0.02 eV, extrapolated to zero. Slabs and gases were relaxed in r²SCAN+rVV10. RPBE, rev-vdW-DF2 and HSE06 are single points on the r²SCAN+rVV10 structures and lattice, and of those only rev-vdW-DF2 has dispersion. The cell keeps the untreated lattice, so a modified layer can be strained. Energies have no zero-point, thermal or spin–orbit terms, and none is a barrier. Each slab's energy had a search for lower electronic states, spin-polarised ones included (a lighter one in HSE06). Each gas is the lowest of a few shapes, in each functional's own lowest spin, which needn't be the measured ground state.", "starting_surface": "Hf₂₈H₆O₅₉, over 119.5 Å². The slab was cut from a glass that the learned potential PET-MAD-S 1.6 quenched from the melt, and that r²SCAN+rVV10 relaxed to zero stress. Its lower part is held, and carries three split water molecules. That potential placed the water, and annealed the slab, and r²SCAN+rVV10 then chose among several forms. This is one patch of 1.2 nm² of one glass, whose sites differ from each other and from other patches'.", "search": "Basin hopping with short anneals, on the learned potentials PET-MAD-XS and PET-MAD-S (1.6), which have no spin, tried 5,020 structures, with the added atoms on the surface, in its bonds and beneath it. The lowest structures with other added elements were also tried here, first on a learned potential. The surface's own atoms could move, but none was added or lost. A structure didn't count if a molecule had come off (but for a hydride that hydrogen bonds hold), if two like added atoms had bonded, if one lay among the held atoms, or if it stood over 6 Å above the starting top. DFT calculated 16 of them and relaxed 5, with PET-MAD-S choosing the optimiser's steps. The lowest in this cell needn't be the real surface's form, nor one that it can reach.", "known_errors": "This surface's values haven't been checked against measurements. On elemental metals, r²SCAN+rVV10 overbound 14 measured adatoms by a mean 12% of their bonds (0.41 eV), and RPBE erred by 5%. Against nine measured enthalpies of reactions among main-group gases, the bare electronic energies were off by a mean 2% (0.16 eV) in r²SCAN+rVV10, 8% in RPBE, 5% in rev-vdW-DF2 and 2% in HSE06. Against four of tungsten's fluorides, which also lack spin–orbit coupling, r²SCAN+rVV10 overbound by a mean 7% (0.9 eV). Removal energies haven't been checked against measurements, and aren't etch rates. They can jump by several eV between coverages, with how well the hole heals. Of about 1,600 whose remaining atoms another calculation also reached, a fifth were over 10% lower with the rest in its lowest known form. RPBE's removal energies can be far below the others'. In one test each on Si, TiN and HfO₂, relaxing the slabs in RPBE at its own volume raised them by 1, 5 and 19% (up to 0.65 eV), which closed under a fifth of that difference. A second search, twice as hard and from another seed, ended over 0.05 eV a cell above or below the first in 3 of 78 plain overlayers, and in 33 of 76 rebuilt layers. Those 33 differed by a median 3% of the mean reaction energy (0.04 eV), and four by over 10%. On the same structures and one k-point, VASP differed from our DFT code by a mean 0.7% in both 173 reaction energies (0.01 eV) and 100 removal energies (0.03 eV).", "lowest_structure_in_r²SCAN+rVV10": "The added atoms lie on the surface, and break none of its back bonds. Still whole: 0 of the 1 HBr.", "reaction_energies_eV (negative is downhill)": [{"reaction": "HBr(g) → HBr(surface, split or whole)", "mean_from_the_starting_surface": {"r²SCAN+rVV10": -2.78, "RPBE": -1.82, "rev-vdW-DF2": -2.44, "HSE06": -2.47}, "methods_on_its_sign": "they agree"}], "the_modified_layer": {"about": "All in r²SCAN+rVV10, as means over each group. For the surface's own atoms, two numbers are the values before and after the modification. Bonds are judged by distance. A back bond joins two of the starting surface's atoms, other than H and terminal groups, and counts as broken once it's 25% longer or another atom has gone into it. ICOHP (more negative for a stronger covalent bond, and not a bond energy) and the bond order ICOBI come from our DFT code's own, still provisional projection, and compare only between bonds of the same elements. Bader's charges are left out where their basins are in doubt. Löwdin's depend on the projection, and show only trends.", "added_atoms": [{"atoms": "1 Br, bonded to 1 Hf", "height_over_those_Å": 2.36, "Bader_charge_e": -0.65, "Löwdin_charge_e": -0.35, "Br–Hf": {"length_Å": 2.552, "ICOHP_eV": -4.78, "ICOBI": 0.89}}, {"atoms": "1 H, bonded to 1 O", "height_over_those_Å": 0.82, "Bader_charge_e": 0.61, "Löwdin_charge_e": 0.43, "H–O": {"length_Å": 0.962, "ICOHP_eV": -9.26, "ICOBI": 0.79}}], "lowest_and_highest_added_atom_over_the_starting_top_Å": [0.37, 0.68], "mean_distance_to_the_nearest_like_added_atom_Å": {"H": 10.82, "Br": 10.82}, "the_surface's_atoms": [{"atoms": "1 Hf, bonded to 1 Br of the added atoms", "rise_Å": 0.18, "Bader_charge_e": [2.67, 2.65], "change_of_Löwdin_charge_e": -0.12, "back_bonds_an_atom": {"before": 5.0, "kept": 5.0}, "kept_back_bonds": {"to": "O", "length_Å": [2.064, 2.132], "ICOHP_eV": [-5.54, -4.64], "ICOBI": [0.715, 0.577]}}, {"atoms": "1 O, bonded to 1 H of the added atoms", "rise_Å": 0.02, "Bader_charge_e": [-1.26, -1.31], "change_of_Löwdin_charge_e": -0.04, "back_bonds_an_atom": {"before": 2.0, "kept": 2.0}, "kept_back_bonds": {"to": "Hf", "length_Å": [1.986, 2.173], "ICOHP_eV": [-6.79, -4.24], "ICOBI": [0.933, 0.511]}}], "broken_back_bonds_in_the_cell": 0}, "levels_eV": {"about": "The edges are the highest filled and lowest empty levels on the mesh, from the vacuum over the top face. The whole slab's are often states of its untreated back, so the upper half's take only levels with a third or more of their weight above about the starting slab's middle, and can jump by 1 eV or more as a level crosses that share. They are a thin slab's, which may be surface states, and aren't the bulk's ionisation energy or electron affinity.", "edges": {"r²SCAN+rVV10": {"before": {"whole_slab": [-7.07, -2.8], "upper_half": [-7.07, -2.8]}, "after": {"whole_slab": [-6.99, -2.81], "upper_half": [-6.99, -2.81]}}, "HSE06": {"before": {"whole_slab": [-7.76, -2.43], "upper_half": [-7.76, -2.43]}, "after": {"whole_slab": [-7.51, -2.42], "upper_half": [-7.51, -2.42]}}}, "rise_of_the_vacuum_level_over_the_held_atoms'_potential": {"r²SCAN+rVV10": 0.13, "RPBE": 0.14, "rev-vdW-DF2": 0.1, "HSE06": 0.14}}, "other_structures": {"others_that_r²SCAN+rVV10_relaxed_to_within_0.01_to_0.2_eV_a_cell": 3, "some_with_other_sites_or_bonds (which needn't be the next lowest)": [{"r²SCAN+rVV10_energy_above_this_one_eV_a_cell": 0.13, "added_atoms": "1 Br bonded to 1 Hf; 1 H bonded to 1 O. Broken bonds of the surface's own: 2. New ones: 1."}]}, "structure": {"about": "Relaxed in r²SCAN+rVV10, in Cartesian Å, and without its 58 deepest atoms.", "cell": [[11.045, 0.0, 0.0], [-0.301, 10.819, 0.0], [0.0, 0.0, 31.0]], "added": ["Br 3.03 7.08 13.83", "H 2.73 10.33 13.51"], "others": ["O 4.46 2.95 13.10", "O 3.13 10.64 12.69", "O 6.64 0.26 12.65", "O 6.27 5.76 12.34", "Hf 4.99 1.25 12.19", "O 0.97 4.94 11.83", "O 1.03 8.64 11.82", "Hf 5.07 4.27 11.76", "O 9.59 6.79 11.67", "Hf 2.10 6.79 11.46", "O 9.70 10.45 11.44", "Hf 7.67 10.77 11.27", "O 6.32 2.57 11.22", "Hf 7.59 6.54 11.20", "O 3.42 5.26 11.12", "O 1.56 1.24 11.10", "Hf 1.94 3.28 11.01", "O 7.93 8.67 10.94", "Hf 10.28 8.56 10.80", "Hf 2.28 10.08 10.77", "O 8.41 4.72 10.68", "Hf 10.40 5.15 10.61", "O 3.83 2.84 10.57", "O 4.45 0.22 10.54", "O 8.74 1.66 10.40", "O 3.07 8.12 10.26", "O -0.06 3.13 10.20", "Hf 10.75 1.05 10.03", "O 0.49 6.84 9.95", "O 0.47 9.93 9.72", "O 5.77 4.44 9.63", "Hf 7.47 3.13 9.62", "O 6.68 10.45 9.58", "O 6.77 6.90 9.41", "O 2.04 4.07 9.14"]}, "run_times": ["r²SCAN+rVV10 relaxation of the starting surface in our DFT code, with other functionals' single points (93 atoms): 1,091 s on 16 vCPUs (AMD EPYC).", "r²SCAN+rVV10 relaxations of a gas in our DFT code, with other functionals' single points (2 atoms): 320 s on 8 vCPUs (AMD EPYC).", "relaxations with the treatment undone, on the learned potential PET-MAD-S (1.6): 48 s on 16 vCPUs (AMD EPYC 9755).", "HSE06 single points in our DFT code, from r²SCAN+rVV10's states (93 atoms): 49 s on one H200.", "basin hopping on the learned potentials PET-MAD-XS and PET-MAD-S (1.6), 2 runs (95 atoms): 618 to 1,038 s each on 16 vCPUs (AMD EPYC, Intel Xeon).", "r²SCAN+rVV10 relaxations of a coverage's candidates in our DFT code, with other functionals' single points (95 atoms): 3,549 s on 16 vCPUs (Intel Xeon 6975P-C).", "relaxations with a learned potential, and not DFT (95 atoms): 1 s on one shared H100.", "a look for atoms to remove, on the learned potential PET-MAD-S (1.6): 1 s on 16 vCPUs (Intel Xeon 6975P-C).", "HSE06 single points in our DFT code, from r²SCAN+rVV10's states (95 atoms): 4,808 s on 32 vCPUs (Intel Xeon)."]}